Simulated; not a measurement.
{"formula": "La8Co3Ir2", "space_group": "C2/m", "property": "orbital make-up of the electronic states", "method": {"name": "r²SCAN, with Löwdin's projections of the states", "program": "our DFT code", "known_error": "In our tests on 61 crystals, our DFT code and VASP agreed within 0.05 eV on a centre and 1 point on a share nine times in ten, but another choice of orbitals often changes a share by 10 to 60% of itself, and typically moves a centre by 0.1 eV, or by 0.3 for an early metal's d and 0.7 for a metal's p."}, "notes": ["Our DFT code projects the states on free atoms' orbitals, made orthogonal by Löwdin's method, and our own script averages over energy, so counts and shares are approximate.", "A shell's centre is the mean energy of the middle 80% of its filled states, over all its element's atoms, and its marks are the means around their 10% and 90% points. Its count includes its share of the bonds, so a formally empty shell has one too.", "Energies are from the Fermi level, and states are counted down to −12 eV, or −17 for La 5d. A shell may have gaps between its marks, so its centre is a mean and needn't be a level. Weight in a distant band can pull a mark far out, and the centre too.", "Densities of states are of both spins, and are converged to about 5%, except beside narrow peaks and in dips. Those at the Fermi level are averaged over about 0.1 eV, so beside a steep edge they take in its tail.", "The rest of the states lies in shells that aren't named, such as most elements' outer s, or in no orbital, as between the atoms. Most metals' empty p shells aren't projected on, so their neighbours' counts and shares take in part of that weight.", "The d shell of La is wide enough to take in part of the neighbours' states, so its weight in the filled states and at the Fermi level can be too high.", "The f shell of La is empty in the free atom, so its count is mixed in from other states, and its weight in the filled states and at the Fermi level depends much on the projection.", "These states are calculated without spin–orbit coupling, which would split Ir 5d.", "The remaining notes are on the crystal's structure and ground state.", "r²SCAN puts the magnetic metals Cr, Fe and Co too low in energy beside many of their compounds, so one that has been made can seem unstable, most of all where that element is among its competing phases."], "values": {"filled_shells": {"La 5d": {"electrons_per_atom": 2.2, "centre_eV": -1.94, "lower_mark_eV": -3.4, "upper_mark_eV": -0.4}, "La 4f": {"electrons_per_atom": 0.2, "centre_eV": -1.67, "lower_mark_eV": -3.0, "upper_mark_eV": -0.4}, "Co 3d": {"electrons_per_atom": 8.0, "centre_eV": -1.45, "lower_mark_eV": -2.1, "upper_mark_eV": -1.0}, "Ir 5d": {"electrons_per_atom": 8.0, "centre_eV": -2.8, "lower_mark_eV": -3.3, "upper_mark_eV": -1.8}}, "states_at_the_fermi_level_per_eV_per_atom": 0.66, "mean_states_per_eV_per_atom_in_ranges_from_the_fermi_level": {"−1.5 to 0 eV": 1.31, "−0.3 to 0 eV": 0.65, "0 to 0.3 eV": 0.74, "0 to 1.5 eV": 1.24}, "shares_at_the_fermi_level_percent": {"La 5d": 60, "Co 3d": 9, "La 4f": 6, "Ir 5d": 4, "the rest": 21}, "states_at_the_fermi_level_per_eV_per_atom_of_its_element": {"La 5d": 0.64, "La 4f": 0.066, "Co 3d": 0.27, "Ir 5d": 0.17}}, "structure": {"cell": {"a": 13.07, "b": 8.446, "c": 6.908, "beta": 90.9}, "sites": [["La", "4i", 0.1073, 0, 0.6776], ["La", "4i", 0.3912, 0, 0.3417], ["La", "8j", 0.1307, 0.2446, 0.167], ["Co", "2a", 0, 0, 0], ["Co", "4h", 0, 0.2665, 0.5], ["Ir", "4i", 0.2546, 0, 0.0067]], "relaxed_in": "r²SCAN", "starting_structure": "a calculated one from the Alexandria database"}, "ground_state": {"method": "r²SCAN", "program": "our DFT code", "energy_above_hull_meV_per_atom": 131, "magnetic_order": "none"}, "notes_on_the_results": {"notes": ["Within 1.5 eV of the Fermi level the density of states, per eV and atom and averaged over about 0.1 eV, is highest (3.57) at −1.30 eV. It stays above half of that from −1.78 to −1.07 eV, which reaches beyond those 1.5 eV. Within 1.5 eV of the Fermi level it is lowest (0.34) at −0.45 eV."]}, "run_times": {"this_property": ["Our DFT code, r²SCAN single point with density of states (13 atoms, 5×5×5 k-mesh, 10×10×10 k-mesh for the density of states): 2.2 min on 16 vCPUs (Intel Xeon)."]}}